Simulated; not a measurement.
{"property": "binding of a point defect to a dislocation", "host": "Ge", "host_structure": "diamond-cubic", "dislocation": "90° Shockley partial", "burgers_vector": "1/6⟨112⟩, 2.32 Å long", "line": "⟨110⟩", "glide_plane": "{111}", "form": "glide set, with the single-period reconstruction, which in r²SCAN lies 0.05 eV/Å above the lowest form found", "defect": "interstitial Co", "series": ["Interstitials at the 90° Shockley partial (single period) in Ge, by defect", "Interstitial Co at the dislocations of Ge, by dislocation", "Interstitial Co at the 90° Shockley partial (single period) in diamond-cubic elements, by host"], "definition": "The defect's energy in the perfect crystal less that at its best place found at the core, each over the same cell without it, so that a positive value means attraction. The defect is defined by the atoms added and removed, and may take any shape. The main value has the Fermi level at the middle of each method's own gap, and on each side the charge that HSE06 makes stable there, among those found. The cores' own bands keep their filling.", "cell": "A periodic cell of 576 atoms, 16.1 Å long along the line, has two straight dislocations of opposite sign, joined by a ribbon of intrinsic stacking fault. Each lies 20 Å from the nearest other, and the cell was strained to cancel its mean stress, except along the line. One dislocation takes the defect.", "method": "Plane-wave PAW DFT in our DFT code, at 0 K, with no vibrations or spin–orbit coupling. Every run has a cutoff of 330 eV (the middle of its fade, and below the program's default for many elements), with our DFT code's larger frozen core for Ge, and Gaussian smearing of 0.01 eV. r²SCAN relaxed the structures, at its own lattice. The values in HSE06 and a dielectric-dependent r²SCAN hybrid (5.6% exact exchange, which is 1/ε∞ in r²SCAN) are single points on those. Each supercell's energy follows our DFT code's search for lower electronic states, magnetic ones included. The reference is a perfect supercell of 576 atoms with the same length along the line. Forces are under 0.02 eV/Å, at the k-point (¼, ¼, ¼). Charged cells have Kumagai and Oba's correction, with r²SCAN's static permittivity (a mean of 17.7), and the two cells are aligned by the potential at the atoms farthest from the cores. A charge counts only where our own test finds its carriers bound to the defect, and not spread through the cell or along a core. A carrier that only a hybrid's own relaxation would trap is missed.", "search": "At the core the learned potential PET-OMat made 96 relaxations, from unlike hollows and other places and from random leaps. At each charge of the main search another learned potential relaxed 76 starts. In 256 more in all, the interstitial had changed places with a near atom. DFT relaxed 34 structures: the lowest of those, and at other charges its own lowest, and some for their likeness to the crystal's best. The perfect crystal was searched likewise, with 13 in DFT.", "known_errors": "This kind of calculation missed its small check against measurements. In Si, r²SCAN binds neutral O 44% and neutral B 90% more strongly than measured, and neutral Au 53% more weakly, though measurements average over sites. A weaker check of sites, mostly against images of nitride alloys, passed with 9 of 10: in eight cases in GaN, AlN and diamond (four from one experiment) r²SCAN puts the solute on the observed side of the core, as its size alone would, and in GaN it picks the dislocation that gathers more Al, but not the one that gathers more Mg. Binding energies in other hosts, and the charge levels, are unchecked. In 15 repeats, a cell with 1.8 times the atoms changed r²SCAN's binding by 0.025 eV (3%) on average, and by up to 0.08 eV (20%) for a charged dopant in GaAs. In 5, a longer line changed it by 0.016 eV (1%) on average. In 29 random cases, two searches from different seeds, one twice as wide and neither with exchanges of atoms, gave main values within 0.05 eV in 25. For a vacancy and an interstitial in SiC they differed by 0.6 and 0.7 eV (19 and 66%). In 6 cases the energy at some charge differed by over 0.1 eV, so the other charges and the levels are less sure. On 67 bindings in 14 semiconductors, r²SCAN in VASP differed by 0.024 eV (2%) on average, and at most by 0.18 eV (43%), for Cu in InP. That leaves out five in which VASP ended in another spin state, and those in which it gave no value. In 58 tests of r²SCAN, PBEsol and RPBE on small cells, these settings gave forces within 0.5% of those at 600 eV with the default cores.", "doubts": ["Some of these results are doubtful; see the notes after them."], "charge": {"at_the_core": -1, "in_the_perfect_crystal": 1}, "binding_energy_eV": {"r²SCAN": 0.81, "HSE06": 0.42, "dielectric-dependent r²SCAN hybrid": 0.69}, "agreement": "All find attraction. They span 0.39 eV, or 61% of their mean size.", "by_charge": {"+3": {"r²SCAN at the core": "leaves holes in a band", "r²SCAN in the perfect crystal": "leaves holes in a band"}, "+1": {"r²SCAN at the core": "7 Ge at 2.32–2.82 Å, 2.0 μB, and metastable, as freeing carriers to a band gains 0.18 eV", "r²SCAN in the perfect crystal": "10 Ge at 2.52–2.86 Å, 2.0 μB"}, "0": {"r²SCAN at the core": "8 Ge at 2.31–2.78 Å, 1.0 μB", "r²SCAN in the perfect crystal": "6 Ge at 2.42–2.43 Å, 1.0 μB", "binding_eV": {"r²SCAN": 0.96, "HSE06": 0.82}}, "−1": {"r²SCAN at the core": "5 Ge at 2.17–2.47 Å, 2.0 μB", "r²SCAN in the perfect crystal": "6 Ge at 2.37–2.42 Å, 0.0 μB, and metastable, as freeing carriers to a band gains 0.47 eV"}, "−2": {"r²SCAN at the core": "6 Ge at 2.27–2.57 Å, 1.0 μB, but not stable while the clean core is neutral, so the core itself may hold these carriers", "r²SCAN in the perfect crystal": "not calculated"}, "−3": {"r²SCAN at the core": "6 Ge at 2.20–2.44 Å, 0.0 μB, but not stable while the clean core is neutral, so the core itself may hold these carriers", "r²SCAN in the perfect crystal": "not calculated"}}, "charge_levels": {"about": "Transitions between the charges that count, in eV above the perfect crystal's valence edge, so with no shallow, hydrogen-like ones. HSE06 has only the charges that r²SCAN makes stable, or nearly so, in or near its gap, at the core or in the crystal. The core's are given only within the window in which the clean core stays neutral, as judged by the clean array's bands and by opening a bond to trap two carriers.", "r²SCAN": {"crystal's_gap": 0.34, "in_the_perfect_crystal": "none found", "window": [0.02, 0.25], "at_the_core": {"0/−1": 0.11}, "binding_eV_with_the_Fermi_level_at_the_window's_ends": [0.59, 0.97]}, "HSE06": {"crystal's_gap": 0.77, "in_the_perfect_crystal": "none found", "window": [0.04, 0.61], "at_the_core": {"+1/0": 0.2, "0/−1": 0.24}, "binding_eV_with_the_Fermi_level_at_the_window's_ends": [0.09, 0.87]}}, "by_place": {"about": "r²SCAN's binding at each unlike place that it relaxed, with the charge +1 there and in the perfect crystal. It leaves out 5 where the defect didn't hold that charge or the other dislocation changed, which may be lower.", "columns": ["x from the core's middle (Å)", "y", "the clean site's volume (% over the crystal's)", "nearest atoms", "binding (eV)"], "rows": [[3.0, -1.8, -1.3, "7 Ge at 2.32–2.82 Å", 0.39], [3.4, 1.3, 1.5, "5 Ge at 2.37–2.69 Å", 0.22], [0.6, -0.8, 0.1, "5 Ge at 2.40–2.77 Å", 0.22], [0.7, -4.8, -4.7, "10 Ge at 2.47–3.02 Å", 0.13], [-3.1, 1.1, 2.6, "9 Ge at 2.45–3.00 Å", 0.11], [-1.5, -5.6, -4.4, "10 Ge at 2.47–2.84 Å", 0.08], [1.9, 5.2, 4.0, "10 Ge at 2.51–2.93 Å", 0.04]]}, "structures_in_r²SCAN": {"about": "Of the main states. Atoms are given in Å from the guest, with z along the line, and at the core y normal to {111}. The crystal's nearest neighbours are 2.46 Å apart. An interstitial's clean site is the six nearest atoms of the clean cell. A Löwdin charge depends on its basis, and suits only a comparison of the two places.", "clean_core": {"period_ang": 4.02, "in_8.03_ang_of_line": {"rings_of_3_4_5_or_7_atoms": {"5": 2, "7": 6}, "atoms_without_their_four_usual_neighbours": {}}, "shortest_and_longest_bonds_ang": {"Ge–Ge": [2.4, 2.56]}, "least_and_greatest_bond_angle_deg": [96, 134]}, "at_the_core": {"ang_from_the_core's_middle": 0.9, "side": "level with its middle", "clean_site's_Voronoi_volume_percent_over_the_crystal's": 1.3, "electron's_potential_energy_at_the_clean_site_over_the_far_atoms'_eV": 0.0, "nearest_atoms": "5 Ge at 2.17–2.47 Å", "host_atoms_that_moved_over_0.3_bonds": 0, "Lowdin_charge_e": 0.67, "moment_added_to_the_cell_muB": 2.0, "guest's_Hirshfeld_moment_muB": 1.52, "charge_correction_eV": 0.04, "atoms": ["Co 0.00 0.00 0.00", "Ge 2.12 -0.39 -0.25", "Ge -2.02 -1.08 -0.40", "Ge 0.36 -1.07 2.10", "Ge 0.55 -1.06 -2.15", "Ge 1.14 2.18 -0.24", "Ge -0.10 2.94 1.79", "Ge -3.17 -0.20 1.56", "Ge -0.07 3.01 -2.26", "Ge -2.58 2.22 1.69", "Ge -2.88 -0.22 -2.52", "Ge 0.98 -3.44 1.84", "Ge -1.89 -1.17 3.37", "Ge -2.52 2.24 -2.35", "Ge -2.25 -3.51 -0.33", "Ge 1.04 -3.47 -2.23", "Ge 1.54 -0.22 4.06", "Ge 1.87 -0.14 -3.96"]}, "in_the_perfect_crystal": {"nearest_atoms": "10 Ge at 2.52–2.86 Å", "host_atoms_that_moved_over_0.3_bonds": 0, "Lowdin_charge_e": 0.8, "moment_added_to_the_cell_muB": 2.0, "guest's_Hirshfeld_moment_muB": 1.75, "charge_correction_eV": 0.04, "atoms": ["Co 0.00 0.00 0.00", "Ge 1.19 -0.84 -2.06", "Ge 0.00 2.52 0.00", "Ge 1.19 -0.84 2.06", "Ge -2.38 -0.84 0.00", "Ge 1.17 1.65 -2.02", "Ge 2.33 -1.65 0.00", "Ge -1.17 -1.65 -2.02", "Ge 1.17 1.65 2.03", "Ge -2.34 1.65 0.00", "Ge -1.17 -1.65 2.02"]}}, "notes_on_the_results": {"doubts": ["With the guest taken out again, the dislocation relaxed up to 0.39 eV below the clean cell in r²SCAN. In every method such a fall is taken off the binding of each state whose core has changed in that way, which the main one's hasn't. A state that is only about halfway there is unsure by the whole fall, and a level includes any difference between its two charges' falls.", "Our DFT code warned of gap_may_close in HSE06 and the dielectric-dependent r²SCAN hybrid."]}, "run_times": ["r²SCAN relaxation of the host alone in the dipole's cell, with a search for lower electronic states, in our DFT code (576 atoms): 386 s on 32 vCPUs (AMD EPYC).", "a search of a defect's sites and shapes, with the learned potential PET-OMat, 2 runs (576 atoms): 202 to 450 s each on 16 vCPUs (AMD EPYC, Intel Xeon).", "r²SCAN relaxation of the defect in the dipole's cell, with a search for lower electronic states, in our DFT code, 34 runs (577 atoms): 59 to 292 s each on one H100.", "relaxations with a learned potential, and not DFT, 16 runs (577 atoms): 5 to 16 s each on one shared H100.", "r²SCAN relaxation of the host after the guest has left, in the dipole's cell, with a search for lower electronic states, in our DFT code, 3 runs (576 atoms): 27 to 33 s each on one H100.", "HSE06 single point of the defect in the dipole's cell, with a search for lower electronic states, in our DFT code, 6 runs (577 atoms): 108 to 167 s each on one H100.", "HSE06 single point of the host alone in the dipole's cell, with a search for lower electronic states, in our DFT code (576 atoms): 48 s on one H200.", "r²SCAN relaxation of carriers that the clean core traps, in the dipole's cell, with a search for lower electronic states, in our DFT code, 2 runs (576 atoms): 402 to 1,248 s each on 32 vCPUs (AMD EPYC).", "dielectric-dependent r²SCAN hybrid single point of the defect in the dipole's cell, with a search for lower electronic states, in our DFT code (577 atoms): 126 s on one H100.", "dielectric-dependent r²SCAN hybrid single point of the host alone in the dipole's cell, with a search for lower electronic states, in our DFT code (576 atoms): 57 s on one H200.", "r²SCAN relaxation of the host alone in the perfect supercell, with a search for lower electronic states, in our DFT code (576 atoms): 359 s on 32 vCPUs (AMD EPYC).", "r²SCAN relaxation of the defect in the perfect supercell, with a search for lower electronic states, in our DFT code, 12 runs (577 atoms): 857 to 2,758 s each on 32 vCPUs (AMD EPYC).", "r²SCAN relaxation of the defect in the perfect supercell, with a search for lower electronic states, in our DFT code (577 atoms): 79 s on one H100.", "HSE06 single point of the defect in the perfect supercell, with a search for lower electronic states, in our DFT code, 2 runs (577 atoms): 77 to 142 s each on one H200.", "HSE06 single point of the host alone in the perfect supercell, with a search for lower electronic states, in our DFT code (576 atoms): 46 s on one H200.", "dielectric-dependent r²SCAN hybrid single point of the defect in the perfect supercell, with a search for lower electronic states, in our DFT code (577 atoms): 93 s on one H200.", "dielectric-dependent r²SCAN hybrid single point of the host alone in the perfect supercell, with a search for lower electronic states, in our DFT code (576 atoms): 62 s on one H200."]}